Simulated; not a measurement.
{"formula": "BiInS2", "space_group": "P2_1/m", "property": "orbital make-up of the electronic states", "method": {"name": "r²SCAN+rVV10, with Löwdin's projections of the states", "program": "our DFT code", "known_error": "In our tests on 61 crystals, our DFT code and VASP agreed within 0.05 eV on a centre and 1 point on a share nine times in ten, but another choice of orbitals often changes a share by 10 to 60% of itself, and typically moves a centre by 0.1 eV, or by 0.3 for an early metal's d and 0.7 for a metal's p."}, "notes": ["Our DFT code projects the states on free atoms' orbitals, made orthogonal by Löwdin's method, and our own script averages over energy, so counts and shares are approximate.", "A shell's centre is the mean energy of the middle 80% of its filled states, over all its element's atoms, and its marks are the means around their 10% and 90% points. Its count includes its share of the bonds, so a formally empty shell has one too.", "Energies are from the valence-band top, and states are counted down to −17 eV. A shell may have gaps between its marks, so its centre is a mean and needn't be a level. Weight in a distant band can pull a mark far out, and the centre too.", "The shares of the highest filled and the lowest empty state are means over any states that are degenerate with them. Those within 0.3 eV can differ, since a flatter band nearby can outweigh that state.", "The rest of the states lies in shells that aren't named, such as most elements' outer s, or in no orbital, as between the atoms.", "These states are calculated without spin–orbit coupling, which would split Bi 6p and In 5p, and could mix or swap the make-up of the band edges.", "The remaining notes are on the crystal's structure and ground state.", "The ground state's two gaps alone don't show whether spin–orbit coupling has inverted the bands.", "Without spin–orbit coupling, the gap in r²SCAN+rVV10 of a compound of Pb, Bi or Po can be far wider than the real one, as it is in PbTe and Bi₂Te₃.", "With spin–orbit coupling a gap in r²SCAN+rVV10 is usually too narrow, unless the bands are inverted, so it needn't be nearer the real one than the gap without."], "caution": "The crystal's structure or ground state is in some doubt; see the notes after the results.", "structure": {"cell": {"a": 6.409, "b": 3.901, "c": 9.163, "beta": 105.32}, "sites": [["Bi", "2e", 0.0618, 0.25, 0.319], ["In", "2e", 0.4239, 0.25, 0.1584], ["S", "2e", 0.3115, 0.25, 0.8532], ["S", "2e", 0.7369, 0.25, 0.5106]], "relaxed_in": "r²SCAN+rVV10", "starting_structure": "a calculated one from the Alexandria database"}, "values": {"filled_shells": {"Bi 6s": {"electrons_per_atom": 1.9, "centre_eV": -10.69, "lower_mark_eV": -14.2, "upper_mark_eV": -4.2}, "Bi 6p": {"electrons_per_atom": 2.4, "centre_eV": null, "lower_mark_eV": null, "upper_mark_eV": -1.6}, "In 5s": {"electrons_per_atom": 1.3, "centre_eV": -4.63, "lower_mark_eV": -9.2, "upper_mark_eV": -0.7}, "In 5p": {"electrons_per_atom": 1.5, "centre_eV": null, "lower_mark_eV": null, "upper_mark_eV": -1.0}, "S 3p": {"electrons_per_atom": 4.6, "centre_eV": -3.17, "lower_mark_eV": -5.8, "upper_mark_eV": -1.3}}, "shares_within_0.3_eV_of_the_valence_band_top_percent": {"S 3p": 52, "In 5s": 19, "In 5p": 12, "Bi 6p": 9, "Bi 6s": 5, "the rest": 3}, "shares_within_0.3_eV_of_the_conduction_band_bottom_percent": {"Bi 6p": 44, "S 3p": 14, "In 5p": 13, "In 5s": 12, "Bi 6s": 1, "the rest": 16}, "shares_of_the_highest_filled_state_percent": {"S 3p": 58, "In 5s": 17, "In 5p": 10, "Bi 6p": 6, "Bi 6s": 5, "the rest": 3}, "shares_of_the_lowest_empty_state_percent": {"Bi 6p": 56, "In 5s": 9, "In 5p": 6, "S 3p": 5, "Bi 6s": 1, "the rest": 22}}, "ground_state": {"method": "r²SCAN+rVV10", "program": "our DFT code", "energy_above_hull_meV_per_atom": 158, "magnetic_order": "none"}, "notes_on_the_results": {"notes": ["Part of Bi 6p lies far down, among the s bands, which pull its lower mark down to −10.3 eV, and can pull its centre too, which comes out at −4.04 eV, so neither is given as a value.", "Part of In 5p lies far down, among the s bands, which pull its lower mark down to −13.5 eV, and can pull its centre too, which comes out at −5.26 eV, so neither is given as a value.", "The remaining notes are on the crystal's structure and ground state.", "Another structure of this formula, one from Alexandria in space group P2_1/m too but with its atoms arranged differently, lies 129 meV per atom below the crystal."]}, "run_times": {"this_property": ["Our DFT code, r²SCAN+rVV10 single point with density of states (8 atoms, 160 k-points, 882-point k-mesh for the density of states): 22 s on 16 vCPUs (AMD EPYC)."]}}